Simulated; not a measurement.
{"formula": "CrSiTe3", "space_group": "R-3", "property": "infrared spectrum", "method": {"name": "r²SCAN+rVV10, from the harmonic vibrations at Γ and the Born charges, with those charges from Berry phases, and with the electronic permittivity in PBEsol+U (U = 2.8 eV on Cr)", "program": "dft", "known_error": "In our tests of r²SCAN on 200 measured infrared and Raman lines of 41 crystals, half of the frequencies were within 1.6% and nine in ten within 7%, soft ones worst, but no intensity was compared with a measurement; none of those tests was on a magnet."}, "notes": ["By symmetry, the optical modes are 5Ag + 5Eg, seen in Raman spectra alone; and 4Au + 4Eu, seen in infrared spectra alone.", "Only a few kinds of bond are examined in naming a mode's motion, so it may also stretch others.", "The lines are at their harmonic, transverse frequencies. Stability away from Γ wasn't calculated. Intensities are areas, averaged over directions and for a mole of the formula as it's written. A relative one has the largest as 100, and is null where symmetry forbids the line. Brackets give the direction of the field that is absorbed. Only the main shares of the kinetic energy are given.", "The values leave out spin–orbit coupling.", "The remaining notes are on the crystal's structure and ground state.", "Without a U, the gap in r²SCAN+rVV10 of a compound with moments on an open d shell can be several times too narrow.", "With spin–orbit coupling a gap in r²SCAN+rVV10 is usually too narrow, so it needn't be nearer the real one than the gap without.", "r²SCAN+rVV10 can choose the wrong magnetic order, or give one to a crystal that really has none."], "caution": "Some of these results are doubtful; see the notes after them.", "structure": {"cell": {"a": 6.81, "c": 20.846}, "sites": [["Cr", "6c", 0, 0, 0.166], ["Si", "6c", 0, 0, 0.4455], ["Te", "18f", 0.0023, 0.3612, 0.4174]], "relaxed_in": "r²SCAN+rVV10", "starting_structure": "a calculated one from the Materials Project"}, "values": {"infrared_active_lines": 8, "strongest_line_cm-1": 364, "its_intensity_km_per_mol": 303, "total_intensity_km_per_mol": 456, "highest_polar_longitudinal_frequency_cm-1": 368, "lines": [{"frequency_cm-1": 81, "symmetry": "Ag", "relative_intensity": null, "raman_active": true, "kinetic_energy": "Te 87%"}, {"frequency_cm-1": 88, "symmetry": "Eg", "relative_intensity": null, "raman_active": true, "kinetic_energy": "Te 93%"}, {"frequency_cm-1": 91, "symmetry": "Eu (⊥ c)", "relative_intensity": 8, "raman_active": false, "kinetic_energy": "Te 96%"}, {"frequency_cm-1": 92, "symmetry": "Eg", "relative_intensity": null, "raman_active": true, "kinetic_energy": "Te 94%"}, {"frequency_cm-1": 96, "symmetry": "Au (∥ c)", "relative_intensity": 0, "raman_active": false, "kinetic_energy": "Te 68%, Si 27%"}, {"frequency_cm-1": 111, "symmetry": "Au (∥ c)", "relative_intensity": 0, "raman_active": false, "kinetic_energy": "Te 100%"}, {"frequency_cm-1": 111, "symmetry": "Eu (⊥ c)", "relative_intensity": 0, "raman_active": false, "kinetic_energy": "Te 95%"}, {"frequency_cm-1": 116, "symmetry": "Ag", "relative_intensity": null, "raman_active": true, "kinetic_energy": "Te 100%"}, {"frequency_cm-1": 119, "symmetry": "Eg", "relative_intensity": null, "raman_active": true, "kinetic_energy": "Te 96%"}, {"frequency_cm-1": 148, "symmetry": "Ag", "relative_intensity": null, "raman_active": true, "kinetic_energy": "Te 99%"}, {"frequency_cm-1": 201, "symmetry": "Au (∥ c)", "relative_intensity": 0, "raman_active": false, "kinetic_energy": "Si 50%, Te 32%, Cr 18%"}, {"frequency_cm-1": 213, "symmetry": "Ag", "relative_intensity": null, "raman_active": true, "kinetic_energy": "Cr 87%"}, {"frequency_cm-1": 213, "symmetry": "Eu (⊥ c)", "relative_intensity": 40, "raman_active": false, "kinetic_energy": "Cr 86%"}, {"frequency_cm-1": 219, "symmetry": "Eg", "relative_intensity": null, "raman_active": true, "kinetic_energy": "Cr 93%"}, {"frequency_cm-1": 249, "symmetry": "Au (∥ c)", "relative_intensity": 1, "raman_active": false, "kinetic_energy": "Cr 66%, Te 17%, Si 17%"}, {"frequency_cm-1": 358, "symmetry": "Eg", "relative_intensity": null, "raman_active": true, "kinetic_energy": "Si 90%"}, {"frequency_cm-1": 364, "symmetry": "Eu (⊥ c)", "relative_intensity": 100, "raman_active": false, "kinetic_energy": "Si 87%"}, {"frequency_cm-1": 515, "symmetry": "Ag", "relative_intensity": null, "raman_active": true, "kinetic_energy": "Si 99%", "motion": "stretches Si–Si"}]}, "ground_state": {"method": "r²SCAN+rVV10", "program": "dft", "energy_above_hull_meV_per_atom": 0, "magnetic_order": "ferromagnetic"}, "notes_on_the_results": {"notes": ["HSE06 gave no electronic permittivity. The response to a field didn't converge with the k-points of our usual mesh, and no finer one was run. So PBEsol stood in for HSE06, with a U of 2.8 eV on Cr. In our tests PBEsol+U's value was 8 to 34% above HSE06's in seven magnets, and 81% in one with a narrow gap, so it doesn't compare well with another crystal's in HSE06.", "The Born charges, as means over directions and each element's atoms, are 1.13 for Cr, 1.41 for Si and −0.85 for Te. A line's dipole needn't follow from the mean Born charges, since their principal values run from 0.40 to 1.50 for Cr, from 0.12 to 2.06 for Si and from −1.32 to −0.04 for Te."]}, "run_times": {"this_property": ["r²SCAN+rVV10 finite-difference Γ-point phonons with their ground state (10 atoms, 98 k-points, spin-polarised): 5.4 min on 16 vCPUs (AMD EPYC).", "r²SCAN+rVV10 single point with Berry-phase polarisation, 11 runs (10 atoms, 6×6×6 k-mesh, spin-polarised): 55 s to 2.8 min each on 16 vCPUs, summing to 25 min.", "HSE06 single point (10 atoms, 50 k-points, spin-polarised): 34 s on 16 vCPUs (AMD EPYC).", "HSE06 DFPT permittivity and Born charges with their ground state (10 atoms, 50 k-points, spin-polarised): 33 min on 32 vCPUs (AMD EPYC).", "PBEsol+U single point, 13 runs (10 atoms, spin-polarised): from 6 s (25 k-points, light settings) to 29 s (50 k-points) on 4 vCPUs (AMD EPYC), summing to 3.5 min.", "PBEsol+U search for the lowest filling of the orbitals, 2 runs (10 atoms, 16 k-points, spin-polarised, light settings): 5 to 67 s each on 4 vCPUs (AMD EPYC).", "PBEsol+U single point with band energies, 3 runs (10 atoms, 196 k-points, spin-polarised): from 12 s (bands at 30 k-points) to 15 s (bands at 61 k-points) on 16 vCPUs (AMD EPYC), summing to 41 s.", "PBEsol+U DFPT permittivity and Born charges with their ground state, 2 runs (10 atoms, spin-polarised): 24 min (196 k-points, 840-point k-mesh for the field's response in a reduced basis) and 95 min (648 k-points) on 32 vCPUs (Intel Xeon).", "Together these used 90 vCPU-hours."]}}